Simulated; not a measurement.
{"formula": "C12H14Cu3I3N4S", "space_group": "P-1", "property": "Bader charges", "method": {"name": "r²SCAN+rVV10, with Bader's analysis of the density", "program": "our DFT code", "known_error": "In our tests on over 100 crystals, our DFT code's and VASP's mean charges of an element differed by 0.01 e in the median, and by about 0.3 e at most, in perchlorates, where our DFT code's match a calculation with all the electrons."}, "notes": ["Sites are numbered by element in the order of the structure's list, and are given only where an element's atoms differ by 0.05 e or more.", "A Bader charge is not an oxidation state: in a salt it's usually smaller, and in an alloy it also counts how the atoms share the space.", "Our own script averages the atoms' charges, and gives any maximum of the density on a bond between two like atoms of a non-metal or metalloid to those atoms.", "The values leave out spin–orbit coupling.", "The remaining notes are on the crystal's structure and ground state.", "r²SCAN binds monovalent Cu in halides too weakly against divalent Cu and the metal, by 0.3 to 0.5 eV for each Cu atom in our tests against measurement. So it makes the real CuCl, CuBr and CuI unstable, and halides with less Cu too stable.", "r²SCAN+rVV10 puts Cu's and Ag's filled d levels too high, so such a compound's gap is typically 0.6 to 1.1 eV too narrow, and can close."], "structure": {"cell": {"a": 8.297, "b": 9.192, "c": 13.57, "alpha": 87.38, "beta": 85.93, "gamma": 66.15}, "sites": [["Cu", "2i", 0.0124, 0.3867, 0.2347], ["Cu", "2i", 0.135, 0.4016, 0.0458], ["Cu", "2i", 0.3176, 0.1577, 0.2714], ["C", "2i", 0.1726, 0.2987, 0.6705], ["C", "2i", 0.2233, 0.9247, 0.1308], ["C", "2i", 0.2502, 0.1349, 0.9075], ["C", "2i", 0.2932, 0.0323, 0.5903], ["C", "2i", 0.3066, 0.921, 0.7849], ["C", "2i", 0.3083, 0.1811, 0.6168], ["C", "2i", 0.3388, 0.4455, 0.6684], ["C", "2i", 0.3615, 0.6521, 0.4234], ["C", "2i", 0.3658, 0.0254, 0.841], ["C", "2i", 0.4096, 0.9058, 0.1171], ["C", "2i", 0.4721, 0.2032, 0.9488], ["C", "2i", 0.4734, 0.3299, 0.6125], ["N", "2i", 0.1882, 0.4304, 0.6967], ["N", "2i", 0.3031, 0.2233, 0.9621], ["N", "2i", 0.4571, 0.1976, 0.5878], ["N", "2i", 0.4636, 0.9964, 0.1706], ["H", "2i", 0.049, 0.2885, 0.6923], ["H", "2i", 0.1126, 0.1527, 0.9176], ["H", "2i", 0.1338, 0.0496, 0.121], ["H", "2i", 0.157, 0.0432, 0.5977], ["H", "2i", 0.1642, 0.9738, 0.7766], ["H", "2i", 0.1958, 0.8512, 0.0793], ["H", "2i", 0.1968, 0.8903, 0.2065], ["H", "2i", 0.2478, 0.7436, 0.3892], ["H", "2i", 0.3363, 0.8092, 0.8266], ["H", "2i", 0.3466, 0.9969, 0.5152], ["H", "2i", 0.3389, 0.6715, 0.503], ["H", "2i", 0.3659, 0.5354, 0.4073], ["H", "2i", 0.3502, 0.5533, 0.6895], ["H", "2i", 0.4862, 0.7226, 0.0084], ["S", "2i", 0.4217, 0.8593, 0.6655], ["I", "2i", 0.0463, 0.1604, 0.3678], ["I", "2i", 0.1542, 0.6374, 0.9219], ["I", "2i", 0.2813, 0.4596, 0.1946]], "relaxed_in": "r²SCAN+rVV10", "starting_structure": "a measured one from the Crystallography Open Database"}, "values": {"mean_charges_e": {"Cu": 0.47, "C": 0.34, "N": -1.29, "H": 0.07, "S": 0.01, "I": -0.45}, "charges_of_unlike_sites_e": {"Cu1": 0.45, "Cu2": 0.46, "Cu3": 0.5, "C1": 0.53, "C2": -0.04, "C3": 0.54, "C4": -0.12, "C5": -0.11, "C6": 0.59, "C7": 0.52, "C8": -0.02, "C9": 0.54, "C10": 0.54, "C11": 0.54, "C12": 0.58, "H1": 0.08, "H2": 0.09, "H3": 0.07, "H4": 0.07, "H5": 0.07, "H6": 0.04, "H7": 0.05, "H8": 0.04, "H9": 0.09, "H10": 0.14, "H11": 0.05, "H12": 0.04, "H13": 0.09, "H14": 0.1}, "mean_basin_volumes_Å3": {"Cu": 14.4, "C": 9.3, "N": 13.7, "H": 6.6, "S": 22.4, "I": 45.0}}, "ground_state": {"method": "r²SCAN+rVV10", "program": "our DFT code", "energy_above_hull_meV_per_atom": 220, "magnetic_order": "none"}, "notes_on_the_results": {"notes": ["The basins leave out 3% of the cell, where the density is under 0.001 electrons per bohr³."]}, "run_times": {"this_property": ["Our DFT code, r²SCAN+rVV10 single point with Bader charges (74 atoms, 48 k-points): 78 s on 16 vCPUs (AMD EPYC)."]}}